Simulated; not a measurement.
{"formula": "Na2ZnS2", "space_group": "Ibam", "property": "Seebeck coefficient against doping and temperature", "of": {"carriers": "electrons"}, "method": {"name": "Boltzmann equation at a constant relaxation time, on HSE06's bands with spin–orbit coupling, as our own script fitted them to its levels and r²SCAN's", "program": "The DFT code and BoltzTraP2 26.3.1", "known_error": "In our only tests with gaps over 1 eV in r²SCAN, on three oxides and TiCoSb, whose gaps reach 2.2 eV, it fell short of all 14 measured coefficients, typically by a third."}, "notes": ["BoltzTraP2 interpolated the bands from 110 k-points that symmetry leaves distinct, and misses further points near the edges by about 1 meV.", "Each mass is that of one parabolic band with as many electrons and the same conductivity or Seebeck coefficient.", "The values without an axis are for grains of all orientations side by side.", "While one sign of carrier conducts, the coefficient depends on how the relaxation time changes with energy, and not on its length. The second set of values has scattering in proportion to the density of states, which in doped crystals missed measurements by more, nearly always falling short, and sometimes had the wrong sign.", "The highest power factor is sought among the dopings of 10¹⁷ to 10²¹ per cm³ that give the coefficient the carriers' own sign, and leave the Fermi level within 0.5 eV of the gap.", "Doping only moves the Fermi level in the static crystal's bands, which is crude at 10²¹ per cm³. Phonon drag and polarons are left out, and whether the crystal can be so doped or so heated isn't calculated.", "The remaining notes are on the crystal's structure and ground state.", "The gap in r²SCAN is typically 20 to 30% too narrow, by our tests."], "caution": "Some of these results are doubtful; see the notes after them.", "structure": {"cell": {"a": 6.377, "b": 11.155, "c": 5.863}, "sites": [["Na", "8j", 0.1532, 0.3578, 0], ["Zn", "4a", 0, 0, 0.25], ["S", "8j", 0.2136, 0.1116, 0]], "relaxed_in": "r²SCAN", "starting_structure": "a calculated one from the Materials Project"}, "values": {"net_doping_per_cm3": [1e+18, 1e+19, 1e+20, 1e+21], "seebeck_coefficient_microvolt_per_K": {"300 K": [-324, -144, -38, null], "600 K": [-414, -223, -75, null], "900 K": [-468, -274, -108, null]}, "seebeck_coefficient_with_scattering_by_density_of_states_microvolt_per_K": {"300 K": [-275, -106, -20, null], "600 K": [-364, -176, -43, null], "900 K": [-416, -223, -66, null]}, "seebeck_coefficient_by_axis_microvolt_per_K": {"a": {"300 K": [-324, -144, -39, null], "600 K": [-414, -223, -75, null], "900 K": [-468, -274, -108, null]}, "b": {"300 K": [-324, -144, -38, null], "600 K": [-414, -223, -75, null], "900 K": [-468, -274, -108, null]}, "c": {"300 K": [-325, -144, -38, null], "600 K": [-414, -223, -76, null], "900 K": [-468, -274, -108, null]}}, "conductivity_over_relaxation_time_1e18_per_ohm_m_s": {"300 K": [0.1, 1.0, 9.0, null], "600 K": [0.099, 0.98, 8.9, null], "900 K": [0.095, 0.94, 8.7, null]}, "conductivity_over_relaxation_time_by_axis_1e18_per_ohm_m_s": {"a": {"300 K": [0.1, 1.0, 9.1, null], "600 K": [0.1, 0.99, 9.0, null], "900 K": [0.096, 0.95, 8.8, null]}, "b": {"300 K": [0.098, 0.96, 8.5, null], "600 K": [0.094, 0.93, 8.4, null], "900 K": [0.09, 0.89, 8.2, null]}, "c": {"300 K": [0.11, 1.1, 9.4, null], "600 K": [0.1, 1.0, 9.3, null], "900 K": [0.099, 0.98, 9.0, null]}}, "fermi_level_above_the_conduction_band_bottom_eV": {"300 K": [-0.03, 0.05, 0.27, null], "600 K": [-0.12, 0.02, 0.26, null], "900 K": [-0.23, -0.04, 0.25, null]}, "conductivity_mass_in_electron_masses": {"300 K": [0.27, 0.28, 0.31, null], "600 K": [0.28, 0.29, 0.32, null], "900 K": [0.3, 0.3, 0.33, null]}, "seebeck_mass_in_electron_masses": {"300 K": [0.27, 0.27, 0.28, null], "600 K": [0.27, 0.27, 0.28, null], "900 K": [0.27, 0.28, 0.28, null]}, "highest_power_factor_over_relaxation_time_1e10_W_per_m_K2_s": {"300 K": 2.1, "600 K": 5.8, "900 K": 10}, "doping_at_that_power_factor_per_cm3": {"300 K": 1e+19, "600 K": 3e+19, "900 K": 6e+19}, "seebeck_coefficient_at_that_power_factor_microvolt_per_K": {"300 K": -129, "600 K": -136, "900 K": -136}, "gap_of_these_bands_eV": 3.55}, "ground_state": {"method": "r²SCAN", "program": "dft", "energy_above_hull_meV_per_atom": 10, "magnetic_order": "none"}, "notes_on_the_results": {"notes": ["The bands are r²SCAN's, corrected by a fit to HSE06's own levels at 54 k-points. Near the edges the fit misses a point that is left out of it by about 5 meV, on average.", "The bands have a gap of 3.55 eV, against a gap of 3.09 eV in r²SCAN with spin–orbit coupling.", "Within 0.3 eV of their bottom, the conduction bands have minima at Γ (one valley).", "A null Seebeck coefficient at one doping is where the Fermi level would lie over 0.5 eV beyond the gap, which wasn't calculated."]}, "run_times": {"this_property": ["r²SCAN+SOC single point with band energies, 4 runs (10 atoms, 48 k-points): from 6 s (bands at 6 k-points) to 14 s (bands at 65 k-points) on 16 vCPUs (AMD EPYC), summing to 43 s.", "Gaussian-process model of a hybrid's correction to the bands, 3 runs: 1 s each on 4 vCPUs (AMD EPYC), summing to 3 s.", "HSE06+SOC single point with band energies, 2 runs (10 atoms, 16 k-points, light settings): 59 s (bands at 20 k-points) and 71 s (bands at 28 k-points) on 16 vCPUs (AMD EPYC).", "BoltzTraP2, band interpolation and Boltzmann transport (10 atoms, 8 bands, 110 irreducible k-points): 5 s on 4 vCPUs (AMD EPYC).", "BoltzTraP2, band interpolation and search for valleys (10 atoms, 8 bands, 110 irreducible k-points): 3 s on 4 vCPUs (AMD EPYC).", "Together these used 47 vCPU-minutes."]}}